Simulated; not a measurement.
{"material": "amorphous Y₀.₈Nb₀.₂O₁.₇ on GaN", "family": "amorphous insulators on GaN and silicon carbide", "design": {"channel": "GaN", "host": "Y", "guest": "Nb", "share": 0.2, "nitrogen": 0}, "what": "one periodic stack of amorphous Y₀.₈Nb₀.₂O₁.₇ and GaN(0001), with two interfaces", "formula": "Ga120Nb8Y32H18N120O77", "method": "Quenched from the melt with the learned potential PET-MAD, and partly relaxed in r²SCAN with the channel's inner planes held. The barriers use this stack's line-up, HSE06 edges for the channel, and dielectric-dependent PBE0 edges for the vibrating glass. The channel is two mirrored halves, whose backs are capped with hydrogen and face each other across a gap.", "check_against_measurements": {"summary": "Barriers for holes were compared with 18 photoemission values from three groups, mostly of simple oxides on GaN. A change of insulator within one group's values was 0.63 eV off, against 1.03 eV for predicting no change, but among the metal oxides alone it was hardly better than predicting no change. Barriers for electrons failed the same check (1.6 eV off, no better than no change), and oxynitrides, the interface's own dipole and the other properties are unchecked.", "properties": {"barrier for holes": {"bar": "missed, with an error in a change of 0.63 eV, where 0.5 was allowed and predicting no change gives 1.03", "least_change_taken_as_resolved": "0.65 eV"}}, "failed": {"barrier for electrons": "an error in a change of 1.63 eV, against a bar of 0.50 and 1.60 for predicting no change"}}, "known_limit": "Against 12 measured cases on GaN and SiC, ten of this method's conduction edges were within about 0.8 eV, as often high as low. MgO's was about 3 eV too low, and that of an oxide of Al and Ti 1.5 eV too high. So a change in the barrier for electrons between insulators was no better than predicting none.", "caveats": ["By our own rule, a cell is partly crystallised if its cations' strongest Bragg peak is over half a perfect crystal's. Glassy ones have 0.15 to 0.4 of it, and some lie between.", "The hybrid's gaps of these glasses can miss those of real films by about 2 eV either way. Silica's is 9.9 eV against a measured 8.9 (Afanas'ev and Stesmans, 2000), and MgO's barriers on GaN are 2.3 eV for holes and 0.1 for electrons, against a measured 1.2 and 2.8 (Supardan and colleagues, 2019)."], "quench_ps": 13.8, "partly_crystallised": false, "strongest_bragg_peak_of_the_cations": 0.27, "barriers_ev": {"electrons": 2.051, "holes": 0.398}, "r2scan_gap_at_one_k_point_ev": 2.083, "largest_force_left_ev_angstrom": 0.101, "structure_from_learned_potential": {"lattice_angstrom": [[9.567, 5.524, 0.0], [-9.567, 5.524, 0.0], [0.0, 0.0, 47.024]], "sites_fractional": [["Ga", 0.0007, 0.5082, 0.597], ["Ga", 0.1655, 0.8349, 0.5992], ["Ga", 0.0063, 0.0039, 0.5985], ["Ga", 0.1682, 0.3394, 0.5977], ["Ga", 0.3308, 0.6698, 0.5988], ["Ga", 0.3335, 0.1742, 0.5968], ["Ga", 0.4975, 0.4991, 0.5966], ["Ga", 0.6681, 0.8344, 0.5887], ["Ga", 0.4998, 0.0056, 0.5895], ["Ga", 0.6712, 0.3422, 0.5939], ["Ga", 0.8346, 0.6778, 0.5976], ["Ga", 0.8355, 0.166, 0.5985], ["N", 0.1696, 0.6726, 0.5834], ["N", 0.3324, 0.0043, 0.5834], ["N", 0.1681, 0.1732, 0.5832], ["N", 0.3347, 0.5069, 0.5832], ["N", 0.5006, 0.8374, 0.5832], ["N", 0.5008, 0.3354, 0.5819], ["N", 0.6623, 0.6656, 0.5821], ["N", 0.8362, 0.0012, 0.583], ["N", 0.6703, 0.1708, 0.5835], ["N", 0.8354, 0.5097, 0.5824], ["N", 0.0042, 0.8388, 0.583], ["N", 0.9975, 0.336, 0.5839], ["Ga", 0.1668, 0.6676, 0.542], ["Ga", 0.3302, 0.0001, 0.5411], ["Ga", 0.1666, 0.1679, 0.5418], ["Ga", 0.3331, 0.5006, 0.5419], ["Ga", 0.4979, 0.8316, 0.54], ["Ga", 0.4994, 0.3333, 0.541], ["Ga", 0.6664, 0.6639, 0.5405], ["Ga", 0.8365, 0.0024, 0.5409], ["Ga", 0.6695, 0.1689, 0.5407], ["Ga", 0.8351, 0.5024, 0.5413], ["Ga", 0.0008, 0.8341, 0.542], ["Ga", 0.0006, 0.3344, 0.5422], ["N", 0.0, 0.5, 0.5278], ["N", 0.1667, 0.8333, 0.5278], ["N", 0.0, 0.0, 0.5278], ["N", 0.1667, 0.3333, 0.5278], ["N", 0.3333, 0.6667, 0.5278], ["N", 0.3333, 0.1667, 0.5278], ["N", 0.5, 0.5, 0.5278], ["N", 0.6667, 0.8333, 0.5278], ["N", 0.5, 0.0, 0.5278], ["N", 0.6667, 0.3333, 0.5278], ["N", 0.8333, 0.6667, 0.5278], ["N", 0.8333, 0.1667, 0.5278], ["Ga", 0.0, 0.5, 0.4862], ["Ga", 0.1667, 0.8333, 0.4862], ["Ga", 0.0, 0.0, 0.4862], ["Ga", 0.1667, 0.3333, 0.4862], ["Ga", 0.3333, 0.6667, 0.4862], ["Ga", 0.3333, 0.1667, 0.4862], ["Ga", 0.5, 0.5, 0.4862], ["Ga", 0.6667, 0.8333, 0.4862], ["Ga", 0.5, 0.0, 0.4862], ["Ga", 0.6667, 0.3333, 0.4862], ["Ga", 0.8333, 0.6667, 0.4862], ["Ga", 0.8333, 0.1667, 0.4862], ["N", 0.1667, 0.6667, 0.4726], ["N", 0.3333, 1.0, 0.4726], ["N", 0.1667, 0.1667, 0.4726], ["N", 0.3333, 0.5, 0.4726], ["N", 0.5, 0.8333, 0.4726], ["N", 0.5, 0.3333, 0.4726], ["N", 0.6667, 0.6667, 0.4726], ["N", 0.8333, 1.0, 0.4726], ["N", 0.6667, 0.1667, 0.4726], ["N", 0.8333, 0.5, 0.4726], ["N", 0.0, 0.8333, 0.4726], ["N", 1.0, 0.3333, 0.4726], ["Ga", 0.1667, 0.6667, 0.431], ["Ga", 0.3333, 1.0, 0.431], ["Ga", 0.1667, 0.1667, 0.431], ["Ga", 0.3333, 0.5, 0.431], ["Ga", 0.5, 0.8333, 0.431], ["Ga", 0.5, 0.3333, 0.431], ["Ga", 0.6667, 0.6667, 0.431], ["Ga", 0.8333, 1.0, 0.431], ["Ga", 0.6667, 0.1667, 0.431], ["Ga", 0.8333, 0.5, 0.431], ["Ga", 0.0, 0.8333, 0.431], ["Ga", 1.0, 0.3333, 0.431], ["N", 0.0, 0.5, 0.4174], ["N", 0.1667, 0.8333, 0.4174], ["N", 0.0, 0.0, 0.4174], ["N", 0.1667, 0.3333, 0.4174], ["N", 0.3333, 0.6667, 0.4174], ["N", 0.3333, 0.1667, 0.4174], ["N", 0.5, 0.5, 0.4174], ["N", 0.6667, 0.8333, 0.4174], ["N", 0.5, 0.0, 0.4174], ["N", 0.6667, 0.3333, 0.4174], ["N", 0.8333, 0.6667, 0.4174], ["N", 0.8333, 0.1667, 0.4174], ["Ga", 0.0, 0.5, 0.3757], ["Ga", 0.1667, 0.8333, 0.3757], ["Ga", 0.0, 0.0, 0.3757], ["Ga", 0.1667, 0.3333, 0.3757], ["Ga", 0.3333, 0.6667, 0.3757], ["Ga", 0.3333, 0.1667, 0.3757], ["Ga", 0.5, 0.5, 0.3757], ["Ga", 0.6667, 0.8333, 0.3757], ["Ga", 0.5, 0.0, 0.3757], ["Ga", 0.6667, 0.3333, 0.3757], ["Ga", 0.8333, 0.6667, 0.3757], ["Ga", 0.8333, 0.1667, 0.3757], ["N", 0.1667, 0.6667, 0.3621], ["N", 0.3333, 1.0, 0.3621], ["N", 0.1667, 0.1667, 0.3621], ["N", 0.3333, 0.5, 0.3621], ["N", 0.5, 0.8333, 0.3621], ["N", 0.5, 0.3333, 0.3621], ["N", 0.6667, 0.6667, 0.3621], ["N", 0.8333, 1.0, 0.3621], ["N", 0.6667, 0.1667, 0.3621], ["N", 0.8333, 0.5, 0.3621], ["N", 0.0, 0.8333, 0.3621], ["N", 1.0, 0.3333, 0.3621], ["H", 0.3333, 1.0, 0.3404], ["H", 0.1667, 0.1667, 0.3404], ["H", 0.3333, 0.5, 0.3404], ["H", 0.5, 0.8333, 0.3404], ["H", 0.6667, 0.6667, 0.3404], ["H", 0.6667, 0.1667, 0.3404], ["H", 0.8333, 0.5, 0.3404], ["H", 0.0, 0.8333, 0.3404], ["H", 1.0, 0.3333, 0.3404], ["Ga", 0.0037, 0.4967, 0.9991], ["Ga", 0.164, 0.8301, 0.0014], ["Ga", 0.0022, 0.9961, 0.9999], ["Ga", 0.1704, 0.3369, 0.9964], ["Ga", 0.3358, 0.6714, 1.0], ["Ga", 0.3332, 0.1669, 0.9989], ["Ga", 0.5022, 0.4979, 0.9984], ["Ga", 0.6676, 0.8334, 0.0073], ["Ga", 0.498, 0.0018, 0.9987], ["Ga", 0.6637, 0.328, 0.0003], ["Ga", 0.8382, 0.6677, 0.0012], ["Ga", 0.8291, 0.1647, 0.9996], ["N", 0.1673, 0.6634, 0.0141], ["N", 0.3321, 0.9996, 0.0134], ["N", 0.1654, 0.1687, 0.0123], ["N", 0.3358, 0.5019, 0.0121], ["N", 0.5024, 0.8377, 0.014], ["N", 0.5003, 0.3336, 0.0137], ["N", 0.6677, 0.6653, 0.0134], ["N", 0.8362, 0.0002, 0.0132], ["N", 0.6638, 0.1636, 0.0143], ["N", 0.8339, 0.4969, 0.013], ["N", 0.9999, 0.8327, 0.0154], ["N", 0.0008, 0.3278, 0.0125], ["Ga", 0.1662, 0.6658, 0.0553], ["Ga", 0.3334, 0.0006, 0.0549], ["Ga", 0.1671, 0.168, 0.0543], ["Ga", 0.3331, 0.4995, 0.0542], ["Ga", 0.4985, 0.8343, 0.056], ["Ga", 0.5, 0.3331, 0.055], ["Ga", 0.6665, 0.6643, 0.0559], ["Ga", 0.836, 0.0022, 0.0557], ["Ga", 0.666, 0.1662, 0.0553], ["Ga", 0.8337, 0.4989, 0.0548], ["Ga", 0.0003, 0.8336, 0.056], ["Ga", 0.001, 0.3327, 0.0544], ["N", 0.0, 0.5, 0.0688], ["N", 0.1667, 0.8333, 0.0688], ["N", 0.0, 0.0, 0.0688], ["N", 0.1667, 0.3333, 0.0688], ["N", 0.3333, 0.6667, 0.0688], ["N", 0.3333, 0.1667, 0.0688], ["N", 0.5, 0.5, 0.0688], ["N", 0.6667, 0.8333, 0.0688], ["N", 0.5, 0.0, 0.0688], ["N", 0.6667, 0.3333, 0.0688], ["N", 0.8333, 0.6667, 0.0688], ["N", 0.8333, 0.1667, 0.0688], ["Ga", 0.0, 0.5, 0.1105], ["Ga", 0.1667, 0.8333, 0.1105], ["Ga", 0.0, 0.0, 0.1105], ["Ga", 0.1667, 0.3333, 0.1105], ["Ga", 0.3333, 0.6667, 0.1105], ["Ga", 0.3333, 0.1667, 0.1105], ["Ga", 0.5, 0.5, 0.1105], ["Ga", 0.6667, 0.8333, 0.1105], ["Ga", 0.5, 0.0, 0.1105], ["Ga", 0.6667, 0.3333, 0.1105], ["Ga", 0.8333, 0.6667, 0.1105], ["Ga", 0.8333, 0.1667, 0.1105], ["N", 0.1667, 0.6667, 0.1241], ["N", 0.3333, 1.0, 0.1241], ["N", 0.1667, 0.1667, 0.1241], ["N", 0.3333, 0.5, 0.1241], ["N", 0.5, 0.8333, 0.1241], ["N", 0.5, 0.3333, 0.1241], ["N", 0.6667, 0.6667, 0.1241], ["N", 0.8333, 1.0, 0.1241], ["N", 0.6667, 0.1667, 0.1241], ["N", 0.8333, 0.5, 0.1241], ["N", 0.0, 0.8333, 0.1241], ["N", 1.0, 0.3333, 0.1241], ["Ga", 0.1667, 0.6667, 0.1657], ["Ga", 0.3333, 1.0, 0.1657], ["Ga", 0.1667, 0.1667, 0.1657], ["Ga", 0.3333, 0.5, 0.1657], ["Ga", 0.5, 0.8333, 0.1657], ["Ga", 0.5, 0.3333, 0.1657], ["Ga", 0.6667, 0.6667, 0.1657], ["Ga", 0.8333, 1.0, 0.1657], ["Ga", 0.6667, 0.1667, 0.1657], ["Ga", 0.8333, 0.5, 0.1657], ["Ga", 0.0, 0.8333, 0.1657], ["Ga", 1.0, 0.3333, 0.1657], ["N", 0.0, 0.5, 0.1793], ["N", 0.1667, 0.8333, 0.1793], ["N", 0.0, 0.0, 0.1793], ["N", 0.1667, 0.3333, 0.1793], ["N", 0.3333, 0.6667, 0.1793], ["N", 0.3333, 0.1667, 0.1793], ["N", 0.5, 0.5, 0.1793], ["N", 0.6667, 0.8333, 0.1793], ["N", 0.5, 0.0, 0.1793], ["N", 0.6667, 0.3333, 0.1793], ["N", 0.8333, 0.6667, 0.1793], ["N", 0.8333, 0.1667, 0.1793], ["Ga", 0.0, 0.5, 0.2209], ["Ga", 0.1667, 0.8333, 0.2209], ["Ga", 0.0, 0.0, 0.2209], ["Ga", 0.1667, 0.3333, 0.2209], ["Ga", 0.3333, 0.6667, 0.2209], ["Ga", 0.3333, 0.1667, 0.2209], ["Ga", 0.5, 0.5, 0.2209], ["Ga", 0.6667, 0.8333, 0.2209], ["Ga", 0.5, 0.0, 0.2209], ["Ga", 0.6667, 0.3333, 0.2209], ["Ga", 0.8333, 0.6667, 0.2209], ["Ga", 0.8333, 0.1667, 0.2209], ["N", 0.1667, 0.6667, 0.2345], ["N", 0.3333, 1.0, 0.2345], ["N", 0.1667, 0.1667, 0.2345], ["N", 0.3333, 0.5, 0.2345], ["N", 0.5, 0.8333, 0.2345], ["N", 0.5, 0.3333, 0.2345], ["N", 0.6667, 0.6667, 0.2345], ["N", 0.8333, 1.0, 0.2345], ["N", 0.6667, 0.1667, 0.2345], ["N", 0.8333, 0.5, 0.2345], ["N", 0.0, 0.8333, 0.2345], ["N", 1.0, 0.3333, 0.2345], ["H", 0.3333, 1.0, 0.2562], ["H", 0.1667, 0.1667, 0.2562], ["H", 0.3333, 0.5, 0.2562], ["H", 0.5, 0.8333, 0.2562], ["H", 0.6667, 0.6667, 0.2562], ["H", 0.6667, 0.1667, 0.2562], ["H", 0.8333, 0.5, 0.2562], ["H", 0.0, 0.8333, 0.2562], ["H", 1.0, 0.3333, 0.2562], ["Y", 0.4982, 0.3294, 0.9321], ["Y", 0.8669, 0.9683, 0.7895], ["O", 0.9519, 0.7262, 0.8598], ["Y", 0.1891, 0.0172, 0.6655], ["O", 0.2508, 0.1606, 0.7096], ["O", 0.324, 0.2753, 0.9013], ["O", 0.1412, 0.3236, 0.7385], ["O", 0.9691, 0.1559, 0.9201], ["Y", 0.2281, 0.7417, 0.6727], ["Y", 0.7103, 0.3135, 0.8729], ["O", 0.2803, 0.928, 0.6942], ["O", 0.4844, 0.4726, 0.6352], ["O", 0.0155, 0.6757, 0.9148], ["O", 0.1848, 0.8527, 0.6374], ["O", 0.5236, 0.1605, 0.9092], ["O", 0.1468, 0.8782, 0.7521], ["Y", 0.1521, 0.1499, 0.9331], ["O", 0.5082, 0.1801, 0.6794], ["O", 0.3806, 0.0967, 0.7846], ["O", 0.2209, 0.5905, 0.9101], ["Nb", 0.6454, 0.119, 0.9343], ["O", 0.7864, 0.8451, 0.8572], ["O", 0.3169, 0.8715, 0.8834], ["Y", 0.3515, 0.5232, 0.6605], ["Y", 0.0356, 0.37, 0.9233], ["O", 0.1922, 0.9892, 0.8399], ["O", 0.1432, 0.6974, 0.8208], ["O", 0.0517, 0.0273, 0.8813], ["O", 0.8506, 0.1603, 0.7959], ["O", 0.8417, 0.8027, 0.9131], ["Y", 0.194, 0.9004, 0.798], ["O", 0.8088, 0.5587, 0.736], ["Y", 0.5969, 0.0417, 0.7854], ["O", 0.1754, 0.3716, 0.6359], ["Y", 0.8992, 0.584, 0.8216], ["Nb", 0.5256, 0.3218, 0.657], ["O", 0.3222, 0.6087, 0.8512], ["O", 0.8427, 0.3776, 0.6856], ["O", 0.7717, 0.1264, 0.9623], ["O", 0.374, 0.4517, 0.703], ["O", 0.1471, 0.5083, 0.6902], ["Nb", 0.2912, 0.5411, 0.7259], ["O", 0.9795, 0.024, 0.7484], ["O", 0.6999, 0.9973, 0.6946], ["O", 0.8069, 0.2937, 0.9152], ["O", 0.601, 0.4555, 0.7774], ["Y", 0.5914, 0.8422, 0.7283], ["O", 0.4825, 0.0029, 0.959], ["Nb", 0.3223, 0.4517, 0.8682], ["O", 0.4431, 0.6101, 0.7504], ["Y", 0.8455, 0.5655, 0.6615], ["O", 0.5781, 0.2884, 0.7342], ["O", 0.0001, 0.9584, 0.6942], ["O", 0.6548, 0.3107, 0.9608], ["O", 0.3663, 0.7097, 0.9617], ["Y", 0.8247, 0.9901, 0.8948], ["O", 0.6763, 0.3591, 0.6334], ["O", 0.529, 0.0095, 0.7402], ["Y", 0.8525, 0.9855, 0.6668], ["Y", 0.2914, 0.8224, 0.9326], ["Y", 0.5818, 0.5185, 0.7278], ["O", 0.9964, 0.4679, 0.9607], ["O", 0.9893, 0.0718, 0.8278], ["Y", 0.9654, 0.2574, 0.8395], ["O", 0.0032, 0.9684, 0.961], ["O", 0.0084, 0.6861, 0.6931], ["O", 0.351, 0.6941, 0.6373], ["O", 0.1411, 0.8057, 0.9634], ["O", 0.3488, 0.1869, 0.6361], ["O", 0.6872, 0.4699, 0.8431], ["O", 0.6238, 0.4707, 0.6821], ["O", 0.1642, 0.5642, 0.7509], ["O", 0.4819, 0.563, 0.893], ["Y", 0.0003, 0.3452, 0.7726], ["O", 0.9958, 0.1882, 0.6887], ["Y", 0.1307, 0.6559, 0.8717], ["O", 0.8177, 0.7051, 0.6347], ["O", 0.1918, 0.361, 0.9555], ["Y", 0.3008, 0.0765, 0.8802], ["Nb", 0.994, 0.8179, 0.9352], ["O", 0.4485, 0.8814, 0.8157], ["Y", 0.9453, 0.7987, 0.7276], ["O", 0.1248, 0.4169, 0.8097], ["Nb", 0.7175, 0.3871, 0.7638], ["Y", 0.287, 0.6351, 0.8068], ["Y", 0.8357, 0.4908, 0.9398], ["Y", 0.9868, 0.3436, 0.6592], ["O", 0.9935, 0.5241, 0.6355], ["O", 0.957, 0.8266, 0.8058], ["O", 0.6648, 0.8943, 0.7724], ["Y", 0.3501, 0.0497, 0.7348], ["O", 0.387, 0.7073, 0.7022], ["O", 0.62, 0.9701, 0.9103], ["O", 0.7531, 0.1216, 0.8614], ["O", 0.692, 0.4626, 0.9045], ["O", 0.8344, 0.1438, 0.6368], ["Y", 0.5174, 0.9636, 0.8592], ["Nb", 0.0839, 0.1503, 0.7191], ["Y", 0.9764, 0.5129, 0.7209], ["O", 0.1296, 0.3494, 0.8761], ["O", 0.9098, 0.4917, 0.7804], ["Y", 0.3778, 0.5599, 0.936], ["O", 0.8553, 0.6737, 0.9622], ["O", 0.6647, 0.2653, 0.7959], ["Y", 0.7188, 0.6341, 0.8771], ["O", 0.0219, 0.0173, 0.6365], ["O", 0.3698, 0.3713, 0.8399], ["O", 0.3313, 0.189, 0.9608], ["O", 0.1745, 0.9592, 0.9196], ["O", 0.718, 0.7403, 0.7188], ["Nb", 0.9935, 0.9206, 0.848], ["O", 0.5156, 0.5071, 0.9593], ["Y", 0.4933, 0.2887, 0.8148], ["O", 0.9338, 0.4478, 0.855], ["O", 0.8245, 0.3003, 0.7414], ["O", 0.5, 0.1537, 0.8512], ["Y", 0.6757, 0.1782, 0.7066]]}, "structure_after_r2scan": {"lattice_angstrom": [[9.567, 5.524, 0.0], [-9.567, 5.524, 0.0], [0.0, 0.0, 47.024]], "sites_fractional": [["Ga", 0.0012, 0.5061, 0.5977], ["Ga", 0.1659, 0.8326, 0.5994], ["Ga", 0.0074, 0.0024, 0.5989], ["Ga", 0.1689, 0.338, 0.5982], ["Ga", 0.3315, 0.6674, 0.5992], ["Ga", 0.3337, 0.1724, 0.5973], ["Ga", 0.4981, 0.4969, 0.5971], ["Ga", 0.6686, 0.8333, 0.5893], ["Ga", 0.5001, 0.0041, 0.5903], ["Ga", 0.6716, 0.3403, 0.5943], ["Ga", 0.8351, 0.6765, 0.5983], ["Ga", 0.8354, 0.1633, 0.5987], ["N", 0.1699, 0.6701, 0.5836], ["N", 0.3327, 0.0029, 0.5836], ["N", 0.1689, 0.172, 0.5834], ["N", 0.3357, 0.5049, 0.5833], ["N", 0.5005, 0.8359, 0.5833], ["N", 0.5014, 0.3336, 0.5822], ["N", 0.6631, 0.6644, 0.5824], ["N", 0.8372, 0.9996, 0.583], ["N", 0.6707, 0.1692, 0.5835], ["N", 0.8362, 0.5083, 0.5829], ["N", 0.0044, 0.8368, 0.5832], ["N", 0.998, 0.3344, 0.5842], ["Ga", 0.1668, 0.6672, 0.5424], ["Ga", 0.3303, 0.0001, 0.5414], ["Ga", 0.1667, 0.1679, 0.5422], ["Ga", 0.3332, 0.5002, 0.5422], ["Ga", 0.4979, 0.8315, 0.5404], ["Ga", 0.4994, 0.3331, 0.5413], ["Ga", 0.6664, 0.6637, 0.5409], ["Ga", 0.8367, 0.0021, 0.5412], ["Ga", 0.6693, 0.1687, 0.5411], ["Ga", 0.8352, 0.5025, 0.5417], ["Ga", 0.0007, 0.8338, 0.5423], ["Ga", 0.0007, 0.3344, 0.5426], ["N", 0.0, 0.5, 0.5278], ["N", 0.1667, 0.8333, 0.5278], ["N", 0.0, 0.0, 0.5278], ["N", 0.1667, 0.3333, 0.5278], ["N", 0.3333, 0.6667, 0.5278], ["N", 0.3333, 0.1667, 0.5278], ["N", 0.5, 0.5, 0.5278], ["N", 0.6667, 0.8333, 0.5278], ["N", 0.5, 0.0, 0.5278], ["N", 0.6667, 0.3333, 0.5278], ["N", 0.8333, 0.6667, 0.5278], ["N", 0.8333, 0.1667, 0.5278], ["Ga", 0.0, 0.5, 0.4862], ["Ga", 0.1667, 0.8333, 0.4862], ["Ga", 0.0, 0.0, 0.4862], ["Ga", 0.1667, 0.3333, 0.4862], ["Ga", 0.3333, 0.6667, 0.4862], ["Ga", 0.3333, 0.1667, 0.4862], ["Ga", 0.5, 0.5, 0.4862], ["Ga", 0.6667, 0.8333, 0.4862], ["Ga", 0.5, 0.0, 0.4862], ["Ga", 0.6667, 0.3333, 0.4862], ["Ga", 0.8333, 0.6667, 0.4862], ["Ga", 0.8333, 0.1667, 0.4862], ["N", 0.1667, 0.6667, 0.4726], ["N", 0.3333, 1.0, 0.4726], ["N", 0.1667, 0.1667, 0.4726], ["N", 0.3333, 0.5, 0.4726], ["N", 0.5, 0.8333, 0.4726], ["N", 0.5, 0.3333, 0.4726], ["N", 0.6667, 0.6667, 0.4726], ["N", 0.8333, 1.0, 0.4726], ["N", 0.6667, 0.1667, 0.4726], ["N", 0.8333, 0.5, 0.4726], ["N", 0.0, 0.8333, 0.4726], ["N", 1.0, 0.3333, 0.4726], ["Ga", 0.1667, 0.6667, 0.431], ["Ga", 0.3333, 1.0, 0.431], ["Ga", 0.1667, 0.1667, 0.431], ["Ga", 0.3333, 0.5, 0.431], ["Ga", 0.5, 0.8333, 0.431], ["Ga", 0.5, 0.3333, 0.431], ["Ga", 0.6667, 0.6667, 0.431], ["Ga", 0.8333, 1.0, 0.431], ["Ga", 0.6667, 0.1667, 0.431], ["Ga", 0.8333, 0.5, 0.431], ["Ga", 0.0, 0.8333, 0.431], ["Ga", 1.0, 0.3333, 0.431], ["N", 0.0, 0.5, 0.4174], ["N", 0.1667, 0.8333, 0.4174], ["N", 0.0, 0.0, 0.4174], ["N", 0.1667, 0.3333, 0.4174], ["N", 0.3333, 0.6667, 0.4174], ["N", 0.3333, 0.1667, 0.4174], ["N", 0.5, 0.5, 0.4174], ["N", 0.6667, 0.8333, 0.4174], ["N", 0.5, 0.0, 0.4174], ["N", 0.6667, 0.3333, 0.4174], ["N", 0.8333, 0.6667, 0.4174], ["N", 0.8333, 0.1667, 0.4174], ["Ga", 0.0, 0.5, 0.3757], ["Ga", 0.1667, 0.8333, 0.3757], ["Ga", 0.0, 0.0, 0.3757], ["Ga", 0.1667, 0.3333, 0.3757], ["Ga", 0.3333, 0.6667, 0.3757], ["Ga", 0.3333, 0.1667, 0.3757], ["Ga", 0.5, 0.5, 0.3757], ["Ga", 0.6667, 0.8333, 0.3757], ["Ga", 0.5, 0.0, 0.3757], ["Ga", 0.6667, 0.3333, 0.3757], ["Ga", 0.8333, 0.6667, 0.3757], ["Ga", 0.8333, 0.1667, 0.3757], ["N", 0.1667, 0.6667, 0.3621], ["N", 0.3333, 1.0, 0.3621], ["N", 0.1667, 0.1667, 0.3621], ["N", 0.3333, 0.5, 0.3621], ["N", 0.5, 0.8333, 0.3621], ["N", 0.5, 0.3333, 0.3621], ["N", 0.6667, 0.6667, 0.3621], ["N", 0.8333, 1.0, 0.3621], ["N", 0.6667, 0.1667, 0.3621], ["N", 0.8333, 0.5, 0.3621], ["N", 0.0, 0.8333, 0.3621], ["N", 1.0, 0.3333, 0.3621], ["H", 0.3333, 1.0, 0.3404], ["H", 0.1667, 0.1667, 0.3404], ["H", 0.3333, 0.5, 0.3404], ["H", 0.5, 0.8333, 0.3404], ["H", 0.6667, 0.6667, 0.3404], ["H", 0.6667, 0.1667, 0.3404], ["H", 0.8333, 0.5, 0.3404], ["H", 0.0, 0.8333, 0.3404], ["H", 1.0, 0.3333, 0.3404], ["Ga", 0.0014, 0.494, 0.9989], ["Ga", 0.1621, 0.8276, 0.0013], ["Ga", 0.0003, 0.993, 0.9998], ["Ga", 0.1673, 0.3331, 0.9965], ["Ga", 0.3338, 0.6687, 0.9999], ["Ga", 0.3313, 0.165, 0.9986], ["Ga", 0.4997, 0.4955, 0.9983], ["Ga", 0.666, 0.8321, 0.0066], ["Ga", 0.496, 0.9997, 0.9988], ["Ga", 0.6613, 0.3261, 0.0001], ["Ga", 0.8364, 0.665, 0.001], ["Ga", 0.8267, 0.1629, 0.9996], ["N", 0.1655, 0.6609, 0.0141], ["N", 0.3301, 0.9977, 0.0134], ["N", 0.1635, 0.1659, 0.0124], ["N", 0.3333, 0.4991, 0.0122], ["N", 0.5007, 0.8357, 0.014], ["N", 0.4983, 0.3316, 0.0138], ["N", 0.6662, 0.664, 0.0133], ["N", 0.8348, 0.9986, 0.0133], ["N", 0.6616, 0.162, 0.0144], ["N", 0.8323, 0.4946, 0.0131], ["N", 0.9981, 0.83, 0.0154], ["N", 0.9989, 0.3256, 0.0127], ["Ga", 0.166, 0.6654, 0.0551], ["Ga", 0.3331, 0.0005, 0.0547], ["Ga", 0.1668, 0.1676, 0.0541], ["Ga", 0.3327, 0.4991, 0.0541], ["Ga", 0.4984, 0.8342, 0.0558], ["Ga", 0.4996, 0.3328, 0.0548], ["Ga", 0.6663, 0.6643, 0.0555], ["Ga", 0.8356, 0.0019, 0.0555], ["Ga", 0.6656, 0.1661, 0.0552], ["Ga", 0.8334, 0.4985, 0.0546], ["Ga", 0.0001, 0.8333, 0.0559], ["Ga", 0.0008, 0.3325, 0.0543], ["N", 0.0, 0.5, 0.0688], ["N", 0.1667, 0.8333, 0.0688], ["N", 0.0, 0.0, 0.0688], ["N", 0.1667, 0.3333, 0.0688], ["N", 0.3333, 0.6667, 0.0688], ["N", 0.3333, 0.1667, 0.0688], ["N", 0.5, 0.5, 0.0688], ["N", 0.6667, 0.8333, 0.0688], ["N", 0.5, 0.0, 0.0688], ["N", 0.6667, 0.3333, 0.0688], ["N", 0.8333, 0.6667, 0.0688], ["N", 0.8333, 0.1667, 0.0688], ["Ga", 0.0, 0.5, 0.1105], ["Ga", 0.1667, 0.8333, 0.1105], ["Ga", 0.0, 0.0, 0.1105], ["Ga", 0.1667, 0.3333, 0.1105], ["Ga", 0.3333, 0.6667, 0.1105], ["Ga", 0.3333, 0.1667, 0.1105], ["Ga", 0.5, 0.5, 0.1105], ["Ga", 0.6667, 0.8333, 0.1105], ["Ga", 0.5, 0.0, 0.1105], ["Ga", 0.6667, 0.3333, 0.1105], ["Ga", 0.8333, 0.6667, 0.1105], ["Ga", 0.8333, 0.1667, 0.1105], ["N", 0.1667, 0.6667, 0.1241], ["N", 0.3333, 1.0, 0.1241], ["N", 0.1667, 0.1667, 0.1241], ["N", 0.3333, 0.5, 0.1241], ["N", 0.5, 0.8333, 0.1241], ["N", 0.5, 0.3333, 0.1241], ["N", 0.6667, 0.6667, 0.1241], ["N", 0.8333, 1.0, 0.1241], ["N", 0.6667, 0.1667, 0.1241], ["N", 0.8333, 0.5, 0.1241], ["N", 0.0, 0.8333, 0.1241], ["N", 1.0, 0.3333, 0.1241], ["Ga", 0.1667, 0.6667, 0.1657], ["Ga", 0.3333, 1.0, 0.1657], ["Ga", 0.1667, 0.1667, 0.1657], ["Ga", 0.3333, 0.5, 0.1657], ["Ga", 0.5, 0.8333, 0.1657], ["Ga", 0.5, 0.3333, 0.1657], ["Ga", 0.6667, 0.6667, 0.1657], ["Ga", 0.8333, 1.0, 0.1657], ["Ga", 0.6667, 0.1667, 0.1657], ["Ga", 0.8333, 0.5, 0.1657], ["Ga", 0.0, 0.8333, 0.1657], ["Ga", 1.0, 0.3333, 0.1657], ["N", 0.0, 0.5, 0.1793], ["N", 0.1667, 0.8333, 0.1793], ["N", 0.0, 0.0, 0.1793], ["N", 0.1667, 0.3333, 0.1793], ["N", 0.3333, 0.6667, 0.1793], ["N", 0.3333, 0.1667, 0.1793], ["N", 0.5, 0.5, 0.1793], ["N", 0.6667, 0.8333, 0.1793], ["N", 0.5, 0.0, 0.1793], ["N", 0.6667, 0.3333, 0.1793], ["N", 0.8333, 0.6667, 0.1793], ["N", 0.8333, 0.1667, 0.1793], ["Ga", 0.0, 0.5, 0.2209], ["Ga", 0.1667, 0.8333, 0.2209], ["Ga", 0.0, 0.0, 0.2209], ["Ga", 0.1667, 0.3333, 0.2209], ["Ga", 0.3333, 0.6667, 0.2209], ["Ga", 0.3333, 0.1667, 0.2209], ["Ga", 0.5, 0.5, 0.2209], ["Ga", 0.6667, 0.8333, 0.2209], ["Ga", 0.5, 0.0, 0.2209], ["Ga", 0.6667, 0.3333, 0.2209], ["Ga", 0.8333, 0.6667, 0.2209], ["Ga", 0.8333, 0.1667, 0.2209], ["N", 0.1667, 0.6667, 0.2345], ["N", 0.3333, 1.0, 0.2345], ["N", 0.1667, 0.1667, 0.2345], ["N", 0.3333, 0.5, 0.2345], ["N", 0.5, 0.8333, 0.2345], ["N", 0.5, 0.3333, 0.2345], ["N", 0.6667, 0.6667, 0.2345], ["N", 0.8333, 1.0, 0.2345], ["N", 0.6667, 0.1667, 0.2345], ["N", 0.8333, 0.5, 0.2345], ["N", 0.0, 0.8333, 0.2345], ["N", 1.0, 0.3333, 0.2345], ["H", 0.3333, 1.0, 0.2562], ["H", 0.1667, 0.1667, 0.2562], ["H", 0.3333, 0.5, 0.2562], ["H", 0.5, 0.8333, 0.2562], ["H", 0.6667, 0.6667, 0.2562], ["H", 0.6667, 0.1667, 0.2562], ["H", 0.8333, 0.5, 0.2562], ["H", 0.0, 0.8333, 0.2562], ["H", 1.0, 0.3333, 0.2562], ["Y", 0.4937, 0.3247, 0.9314], ["Y", 0.8601, 0.9515, 0.7897], ["O", 0.9426, 0.7087, 0.8604], ["Y", 0.1893, 0.0072, 0.6662], ["O", 0.2468, 0.144, 0.7106], ["O", 0.3151, 0.2634, 0.9009], ["O", 0.1401, 0.3077, 0.7392], ["O", 0.9609, 0.1417, 0.9201], ["Y", 0.2246, 0.7288, 0.6727], ["Y", 0.7033, 0.2994, 0.8728], ["O", 0.2778, 0.914, 0.6945], ["O", 0.4868, 0.4687, 0.6356], ["O", 0.0131, 0.668, 0.9153], ["O", 0.1856, 0.8453, 0.6376], ["O", 0.5172, 0.1506, 0.9098], ["O", 0.1435, 0.8633, 0.7529], ["Y", 0.1465, 0.14, 0.933], ["O", 0.5052, 0.1703, 0.6788], ["O", 0.3797, 0.0796, 0.7849], ["O", 0.2107, 0.5764, 0.9104], ["Nb", 0.639, 0.109, 0.9343], ["O", 0.7786, 0.8289, 0.8574], ["O", 0.3106, 0.8588, 0.8837], ["Y", 0.3538, 0.5175, 0.6614], ["Y", 0.0259, 0.3556, 0.9233], ["O", 0.1851, 0.9717, 0.84], ["O", 0.1359, 0.679, 0.8224], ["O", 0.0449, 0.0095, 0.8814], ["O", 0.8445, 0.1438, 0.7959], ["O", 0.8358, 0.7923, 0.9135], ["Y", 0.1945, 0.8838, 0.7988], ["O", 0.8074, 0.5447, 0.7369], ["Y", 0.59, 0.0268, 0.7853], ["O", 0.1762, 0.3674, 0.6363], ["Y", 0.8929, 0.5694, 0.8216], ["Nb", 0.5245, 0.3142, 0.6572], ["O", 0.3195, 0.5889, 0.8517], ["O", 0.8392, 0.3658, 0.6857], ["O", 0.7677, 0.1223, 0.9627], ["O", 0.3696, 0.4345, 0.703], ["O", 0.1438, 0.4953, 0.6907], ["Nb", 0.2873, 0.5244, 0.7259], ["O", 0.975, 0.0099, 0.7487], ["O", 0.6982, 0.9837, 0.6948], ["O", 0.8001, 0.2837, 0.9154], ["O", 0.5988, 0.441, 0.7777], ["Y", 0.5883, 0.8277, 0.7285], ["O", 0.4775, 0.996, 0.9594], ["Nb", 0.3141, 0.4275, 0.8689], ["O", 0.4377, 0.5926, 0.7507], ["Y", 0.8436, 0.5556, 0.6621], ["O", 0.5736, 0.2721, 0.7345], ["O", 0.9968, 0.945, 0.6943], ["O", 0.6494, 0.308, 0.961], ["O", 0.3623, 0.7024, 0.9617], ["Y", 0.818, 0.9771, 0.8941], ["O", 0.6759, 0.3513, 0.6337], ["O", 0.526, 0.9946, 0.74], ["Y", 0.8514, 0.9753, 0.6669], ["Y", 0.2841, 0.8121, 0.9324], ["Y", 0.5794, 0.5038, 0.7287], ["O", 0.9894, 0.4578, 0.9609], ["O", 0.9802, 0.055, 0.8285], ["Y", 0.9574, 0.2424, 0.8395], ["O", 0.0003, 0.9611, 0.9614], ["O", 0.0064, 0.6736, 0.6936], ["O", 0.3531, 0.688, 0.6376], ["O", 0.1367, 0.797, 0.9637], ["O", 0.3467, 0.1816, 0.6365], ["O", 0.6803, 0.4546, 0.843], ["O", 0.6229, 0.4611, 0.6826], ["O", 0.1595, 0.5465, 0.7507], ["O", 0.4736, 0.5428, 0.8938], ["Y", 0.9958, 0.3274, 0.7726], ["O", 0.9938, 0.1776, 0.6891], ["Y", 0.1228, 0.6413, 0.872], ["O", 0.8174, 0.6988, 0.6356], ["O", 0.1837, 0.3505, 0.9558], ["Y", 0.2933, 0.0631, 0.8799], ["Nb", 0.9893, 0.8097, 0.9351], ["O", 0.4349, 0.8655, 0.8154], ["Y", 0.9436, 0.7858, 0.7279], ["O", 0.1192, 0.3991, 0.81], ["Nb", 0.7152, 0.3717, 0.7639], ["Y", 0.2815, 0.6175, 0.8081], ["Y", 0.8316, 0.4831, 0.9392], ["Y", 0.986, 0.3337, 0.6596], ["O", 0.9946, 0.5179, 0.6364], ["O", 0.9518, 0.8097, 0.8064], ["O", 0.6571, 0.8784, 0.773], ["Y", 0.3458, 0.0335, 0.7354], ["O", 0.3873, 0.6907, 0.7015], ["O", 0.6154, 0.9592, 0.9114], ["O", 0.7444, 0.106, 0.8616], ["O", 0.6869, 0.4516, 0.9043], ["O", 0.8326, 0.1353, 0.6368], ["Y", 0.5085, 0.9495, 0.8587], ["Nb", 0.0803, 0.1358, 0.7193], ["Y", 0.9731, 0.499, 0.7211], ["O", 0.1215, 0.3327, 0.8766], ["O", 0.906, 0.473, 0.7811], ["Y", 0.3684, 0.5498, 0.9359], ["O", 0.8515, 0.6652, 0.9622], ["O", 0.6619, 0.2512, 0.7962], ["Y", 0.7104, 0.619, 0.8765], ["O", 0.0236, 0.0116, 0.6368], ["O", 0.3605, 0.3458, 0.8407], ["O", 0.3275, 0.1847, 0.9607], ["O", 0.1719, 0.9521, 0.9203], ["O", 0.7155, 0.726, 0.7207], ["Nb", 0.9856, 0.9029, 0.8478], ["O", 0.5079, 0.5, 0.9595], ["Y", 0.4885, 0.2735, 0.8144], ["O", 0.9265, 0.4318, 0.8556], ["O", 0.8215, 0.285, 0.7413], ["O", 0.4931, 0.1384, 0.8513], ["Y", 0.672, 0.1645, 0.7066]]}, "definitions": "The barrier for holes is the channel's valence edge less the insulator's, and that for electrons is the insulator's conduction edge less the channel's. By our own rule, the glass's valence edge passes over one filled level for every 20 anions, which in oxides usually puts it 0.2 to 0.7 eV under the highest, and with nitrogen can put it further. Its conduction edge passes over up to as many empty levels that are spread over fewer than ten atoms.", "run_times": ["r²SCAN and HSE06 on the channel's crystal (4 atoms): 11 s on 16 vCPUs (Intel Xeon).", "melt, quench and vibrations of the glass with PET-MAD, 6 runs (97 atoms): 916 to 1,839 s each on 4 vCPUs (AMD EPYC, Intel Xeon).", "r²SCAN relaxation of the glass in the DFT code, 6 runs (97 atoms): 87 to 740 s each on 16 vCPUs (AMD EPYC, Intel Xeon).", "levels of the glass in the DFT code, once with HSE06 and twice with dielectric-dependent PBE0, 6 runs (97 atoms): 154 to 542 s each on 16 vCPUs (AMD EPYC, Intel Xeon).", "melt and quench of the insulator on the channel with PET-MAD, 10 runs (285 atoms): 639 to 1,618 s each on 16 vCPUs (AMD EPYC, Intel Xeon).", "r²SCAN relaxation of the stack in the DFT code, 10 runs (375 atoms): 324 to 1,164 s each on 16 vCPUs (AMD EPYC, Intel Xeon)."]}